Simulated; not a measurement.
{"formula": "ZnTlSb", "space_group": "Pnma", "property": "orbital make-up of the electronic states", "method": {"name": "r²SCAN+rVV10, with Löwdin's projections of the states", "program": "our DFT code", "known_error": "In our tests on 61 crystals, our DFT code and VASP agreed within 0.05 eV on a centre and 1 point on a share nine times in ten, but another choice of orbitals often changes a share by 10 to 60% of itself, and typically moves a centre by 0.1 eV, or by 0.3 for an early metal's d and 0.7 for a metal's p."}, "notes": ["Our DFT code projects the states on free atoms' orbitals, made orthogonal by Löwdin's method, and our own script averages over energy, so counts and shares are approximate.", "A shell's centre is the mean energy of the middle 80% of its filled states, over all its element's atoms, and its marks are the means around their 10% and 90% points. Its count includes its share of the bonds, so a formally empty shell has one too.", "In our tests against measurement (in arXiv:1505.05245 and arXiv:2007.11150), r²SCAN put the d states of Zn and Cd 1.6 to 3.2 eV too high.", "Energies are from the valence-band top, and states are counted down to −17 eV. A shell may have gaps between its marks, so its centre is a mean and needn't be a level. Weight in a distant band can pull a mark far out, and the centre too.", "The shares of the highest filled and the lowest empty state are means over any states that are degenerate with them. Those within 0.3 eV can differ, since a flatter band nearby can outweigh that state.", "The rest of the states lies in shells that aren't named, such as most elements' outer s, or in no orbital, as between the atoms. Most metals' empty p shells aren't projected on, so their neighbours' counts and shares take in part of that weight.", "These states are calculated without spin–orbit coupling, which would split Sb 5p and Tl 6p, and could mix or swap the make-up of the band edges.", "The remaining notes are on the crystal's structure and ground state.", "With spin–orbit coupling a gap in r²SCAN+rVV10 is usually too narrow, so it needn't be nearer the real one than the gap without."], "caution": "The crystal's structure or ground state is in some doubt; see the notes after the results.", "structure": {"cell": {"a": 8.692, "b": 4.705, "c": 7.427}, "sites": [["Zn", "4c", 0.1577, 0.25, 0.0892], ["Tl", "4c", 0.4841, 0.25, 0.8365], ["Sb", "4c", 0.3262, 0.25, 0.3966]], "relaxed_in": "r²SCAN+rVV10", "starting_structure": "a calculated one, made by putting other elements into a structure from the Materials Project or the Crystallography Open Database and relaxing it with the learned potential PET-OMat"}, "values": {"filled_shells": {"Zn 3d": {"electrons_per_atom": 10.0, "centre_eV": -7.36, "lower_mark_eV": -7.5, "upper_mark_eV": -7.1}, "Tl 6s": {"electrons_per_atom": 1.8, "centre_eV": -5.46, "lower_mark_eV": -8.2, "upper_mark_eV": -1.7}, "Tl 6p": {"electrons_per_atom": 1.4, "centre_eV": null, "lower_mark_eV": null, "upper_mark_eV": -1.1}, "Sb 5s": {"electrons_per_atom": 1.7, "centre_eV": -8.96, "lower_mark_eV": -10.7, "upper_mark_eV": -4.3}, "Sb 5p": {"electrons_per_atom": 4.0, "centre_eV": -2.42, "lower_mark_eV": -6.3, "upper_mark_eV": -0.5}}, "shares_within_0.3_eV_of_the_valence_band_top_percent": {"Sb 5p": 77, "Tl 6s": 7, "Tl 6p": 6, "Zn 3d": 2, "Sb 5s": 1, "the rest": 6}, "shares_within_0.3_eV_of_the_conduction_band_bottom_percent": {"Tl 6p": 52, "Sb 5p": 15, "Sb 5s": 8, "Tl 6s": 2, "Zn 3d": 1, "the rest": 23}, "shares_of_the_highest_filled_state_percent": {"Sb 5p": 78, "Tl 6s": 7, "Tl 6p": 6, "Zn 3d": 2, "Sb 5s": 1, "the rest": 6}, "shares_of_the_lowest_empty_state_percent": {"Tl 6p": 59, "Sb 5p": 14, "Sb 5s": 9, "Tl 6s": 2, "Zn 3d": 1, "the rest": 16}}, "ground_state": {"method": "r²SCAN+rVV10", "program": "our DFT code", "energy_above_hull_meV_per_atom": 0, "magnetic_order": "none"}, "notes_on_the_results": {"notes": ["Part of Tl 6p lies far down, among the s bands, which pull its lower mark down to −10.0 eV, and can pull its centre too, which comes out at −4.38 eV, so neither is given as a value.", "The remaining notes are on the crystal's structure and ground state.", "In r²SCAN+rVV10, a gap as narrow as this crystal's is often half the real one, or less."]}, "run_times": {"this_property": ["Our DFT code, r²SCAN+rVV10 single point with density of states (12 atoms, 96 k-points, 672-point k-mesh for the density of states): 34 s on 16 vCPUs (Intel Xeon)."]}}